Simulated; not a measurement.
{"material": "amorphous SiO₂/largely crystalline HfO₂ with an oxide layer of Ra, at 3.6×10¹⁴ cations/cm²", "family": "thinner and thicker dipole layers between amorphous silica and largely crystalline hafnia", "design": {"dopant": "Ra", "codopant": null, "share": 50, "cations": 4}, "added_cations_1e14_per_cm2": {"Ra": 3.63}, "method": "Learned potentials made this structure. NEP89 quenched the two films, and PET-MAD relaxed them, and then, with every mass set to 25 u, melted the middle of the stack at 5000 K, held it at 3200 K for 4.5 ps, cooled it to 1400 K in 9 ps and then to 100 K, and relaxed it. r²SCAN at 500 eV (PAW, Γ point, dipole correction) then relaxed it for up to 12 steps, towards 0.12 eV/Å. Atoms tagged 0 stayed where the potentials put them, and those tagged 2 moved as one body. The undoped stacks' and crystalline oxides' values were calculated beforehand in the DFT code, with the same PAW files. A threshold shift is the vacuum step of a blank, which is the same stack with a layer of HfO₂, less this stack's. The blank's layer has as many cations as this one. What HSE06 adds to the blank is taken from a blank with eight. No cell was tested for whether bonds still join the silica to the hafnia.", "check_against_measurements": "At this dose the method failed its check. With La, Al and Y, mean shifts from the blank were 0.165 V off, where predicting no shift gives 0.166, though the three came out in the measured order. From the stack with no layer, which wasn't the check's zero, they were 0.05 V off. The measured values were interpolated or scaled from other doses, and the other elements and quantities are unchecked at this one. No measured shift was compared for Ra.", "limits": "There is no silicon channel, gate metal or fixed charge, and the layer was put at the interface by hand. The potentials have no explicit long-range electrostatics. PET-MAD's energies favour large dipoles more than r²SCAN's do, so it probably exaggerates differences between layers. The slab's free faces can set its gap. The melt's height is fixed by an assumed volume for each oxide, which the added thickness mostly repeats.", "note": "This is one small glass. Its step scatters from glass to glass by 0.6 to 1.2 V, depending on the layer, so only the mean of many is a prediction. A state's shares are as the DFT code divides it among the atoms, and another division would give other shares.", "zero_of_the_shifts": "The blank only adds HfO₂ to HfO₂, which should shift nothing, yet its vacuum step lies 0.21 ± 0.05 V from that of the stack with no layer, for an unknown cause. So the zero of these shifts is unsure by about that much, and those from the blank were mostly more negative than the measured ones.", "threshold_shift_of_all_cells_V": {"mean": -0.875, "standard_error": 0.082, "cells": 128, "mean_from_the_stack_with_no_layer": -0.662}, "r2SCAN": {"vacuum_step_hafnia_less_silica_eV": -0.947, "slab_gap_eV": 3.769, "highest_filled_state_shares": {"O": 0.94, "Si": 0.04, "Hf": 0.0, "Ra": 0.02}, "lowest_empty_state_shares": {"O": 0.42, "Si": 0.01, "Hf": 0.57, "Ra": 0.01}, "threshold_shift_V": -0.922, "largest_force_left_eV_per_angstrom": 0.1, "dopants": {"Ra": {"effective_coordination_number": 5.58, "oxygen_bond_angstrom": 2.843, "share_of_its_oxygens_on_Si": 0.3, "share_of_its_oxygens_on_Hf": 0.75}}, "Si_O_Si_bridges": 43, "oxygens_on_one_Si": 10, "O_O_bonds": 0}, "structure_from_the_learned_potentials": {"cell_angstrom": [10.5, 10.5, 28.0], "elements": "O O O O Si O O Si Si Si O O Si O O O O Si Si O O O O O Si Si O Si O O O O O Si Si Si O Si Si Si Si O O O O O O Si O O O O O O O O O O Si Si Si O O Si O O Si O O O Si O O O Hf O O Hf O O O Hf O O Hf O Hf Hf O O O O Hf Hf Hf O O O Hf Hf O O O O O O O Hf Hf Hf Hf O O Hf Hf O O O O Hf O O Hf Hf O Hf O Hf O O O Hf O O O O O O Hf O O O O O O Ra O Ra Ra O O Ra", "tags": "01001011111001110110111010011010100000000111001001101010000100000110111021211212122221222112111221122222221111111222111112112112121212122222121111111111", "positions_angstrom": [[6.782, 2.084, 7.32], [8.437, 5.568, 9.8], [2.41, 1.189, 8.117], [6.141, 0.869, 5.08], [2.051, 5.459, 14.065], [6.708, 7.78, 6.348], [7.077, 8.861, 15.488], [10.029, 2.273, 10.959], [9.942, 4.882, 9.501], [4.986, 7.792, 10.106], [3.263, 6.069, 13.154], [4.824, 8.987, 5.201], [7.979, 6.825, 6.766], [5.265, 2.38, 11.942], [4.557, 6.274, 9.627], [4.674, 7.787, 11.706], [10.348, 5.186, 8.002], [3.193, 10.451, 9.252], [8.124, 7.193, 9.605], [9.706, 1.882, 7.722], [0.044, 8.722, 12.705], [9.072, 7.966, 10.657], [10.136, 3.309, 9.707], [5.014, 4.557, 7.517], [4.78, 2.118, 10.449], [10.426, 5.354, 6.386], [1.465, 5.712, 5.934], [10.292, 4.949, 12.162], [2.006, 9.375, 9.227], [2.702, 5.34, 8.212], [0.367, 5.474, 10.722], [10.083, 3.88, 5.83], [0.564, 1.767, 12.001], [9.359, 0.531, 8.557], [7.016, 2.098, 5.707], [4.957, 0.007, 5.808], [5.346, 5.989, 5.258], [6.513, 0.741, 8.177], [1.21, 9.049, 7.84], [5.143, 7.518, 5.868], [9.977, 2.309, 6.176], [6.608, 7.659, 9.928], [8.657, 0.109, 14.444], [1.047, 4.553, 13.135], [9.336, 6.486, 5.891], [7.905, 10.429, 8.195], [4.405, 9.19, 9.484], [2.366, 6.455, 7.085], [0.948, 1.643, 5.841], [3.555, 1.015, 10.404], [5.949, 1.342, 9.58], [7.331, 5.355, 6.956], [9.397, 6.22, 12.683], [8.602, 1.874, 5.367], [4.281, 3.592, 9.807], [1.222, 7.476, 7.63], [6.362, 3.542, 5.307], [3.753, 7.246, 6.731], [2.174, 0.802, 6.521], [8.358, 9.057, 14.541], [5.979, 4.816, 6.237], [10.334, 9.829, 8.116], [5.356, 10.391, 7.406], [4.13, 4.898, 8.833], [1.809, 9.721, 6.493], [2.745, 8.669, 13.368], [3.896, 7.597, 13.113], [3.577, 0.885, 5.7], [9.334, 1.001, 10.137], [4.953, 7.785, 14.301], [9.302, 7.823, 12.245], [8.545, 7.534, 8.086], [7.715, 5.606, 21.093], [8.046, 6.629, 16.933], [2.463, 6.725, 21.39], [1.07, 7.243, 16.997], [9.13, 4.632, 15.258], [9.465, 1.474, 21.391], [6.804, 2.939, 14.331], [7.713, 8.132, 20.901], [9.444, 1.75, 19.263], [4.213, 4.141, 22.49], [4.205, 2.885, 20.907], [5.964, 8.098, 22.853], [2.463, 1.476, 21.392], [2.579, 4.76, 15.402], [5.965, 6.724, 21.385], [4.212, 9.39, 22.488], [2.466, 5.291, 22.92], [2.713, 3.966, 18.431], [7.82, 2.169, 16.882], [0.71, 8.132, 20.904], [1.053, 8.693, 14.393], [4.27, 7.94, 18.717], [2.401, 5.568, 17.29], [5.966, 5.29, 22.914], [0.711, 2.882, 20.909], [9.605, 8.203, 15.251], [3.992, 2.408, 18.662], [5.964, 1.474, 21.39], [9.464, 2.846, 22.862], [2.461, 8.098, 22.86], [5.963, 0.038, 22.917], [2.464, 0.04, 22.918], [4.213, 0.359, 21.098], [7.713, 2.882, 20.906], [6.696, 4.355, 17.927], [7.349, 3.968, 15.867], [7.692, 2.748, 18.762], [0.428, 3.222, 18.706], [7.801, 5.914, 18.78], [0.449, 4.848, 17.329], [0.184, 9.809, 18.062], [0.713, 9.387, 22.489], [7.714, 9.386, 22.487], [9.464, 0.037, 22.918], [9.081, 4.278, 18.947], [2.364, 1.486, 19.283], [5.548, 8.782, 17.514], [1.883, 0.381, 17.386], [2.704, 9.231, 18.422], [7.714, 0.357, 21.1], [9.92, 6.241, 16.131], [5.839, 7.295, 15.985], [9.463, 8.095, 22.856], [0.859, 8.14, 18.793], [4.132, 6.667, 17.072], [7.715, 4.14, 22.486], [3.71, 1.368, 17.044], [9.463, 5.289, 22.916], [6.219, 5.495, 15.225], [0.714, 4.138, 22.493], [2.475, 6.746, 19.204], [5.963, 2.849, 22.858], [6.02, 6.768, 19.29], [0.714, 0.355, 21.099], [0.716, 5.604, 21.1], [2.462, 2.849, 22.863], [9.466, 6.723, 21.387], [4.205, 8.134, 20.904], [9.526, 7.038, 19.208], [4.213, 5.608, 21.099], [1.51, 10.29, 15.475], [1.019, 6.629, 14.567], [0.713, 2.024, 17.196], [6.437, 4.704, 12.471], [9.297, 3.627, 12.012], [8.012, 9.88, 17.985], [5.588, 0.768, 14.194], [8.003, 8.329, 13.096], [5.922, 1.754, 19.209], [10.355, 2.06, 14.515]]}, "structure_after_r2SCAN": {"cell_angstrom": [10.5, 10.5, 28.0], "elements": "O O O O Si O O Si Si Si O O Si O O O O Si Si O O O O O Si Si O Si O O O O O Si Si Si O Si Si Si Si O O O O O O Si O O O O O O O O O O Si Si Si O O Si O O Si O O O Si O O O Hf O O Hf O O O Hf O O Hf O Hf Hf O O O O Hf Hf Hf O O O Hf Hf O O O O O O O Hf Hf Hf Hf O O Hf Hf O O O O Hf O O Hf Hf O Hf O Hf O O O Hf O O O O O O Hf O O O O O O Ra O Ra Ra O O Ra", "tags": "01001011111001110110111010011010100000000111001001101010000100000110111021211212122221222112111221122222221111111222111112112112121212122222121111111111", "positions_angstrom": [[6.782, 2.084, 7.32], [8.423, 5.586, 9.802], [2.41, 1.189, 8.117], [6.141, 0.869, 5.08], [2.109, 5.591, 14.046], [6.708, 7.78, 6.348], [7.162, 9.026, 15.462], [10.062, 2.297, 10.94], [9.924, 4.896, 9.5], [4.997, 7.808, 10.086], [3.34, 6.188, 13.151], [4.824, 8.987, 5.201], [7.979, 6.825, 6.766], [5.309, 2.402, 11.912], [4.564, 6.285, 9.61], [4.764, 7.807, 11.693], [10.348, 5.186, 8.002], [3.183, 10.465, 9.261], [8.124, 7.208, 9.601], [9.706, 1.882, 7.722], [0.08, 8.784, 12.626], [9.067, 7.994, 10.635], [10.073, 3.321, 9.675], [5.014, 4.557, 7.517], [4.786, 2.131, 10.446], [10.426, 5.354, 6.386], [1.465, 5.712, 5.934], [10.347, 4.981, 12.152], [2.003, 9.381, 9.222], [2.702, 5.34, 8.212], [0.392, 5.472, 10.686], [10.083, 3.88, 5.83], [0.674, 1.787, 11.895], [9.359, 0.531, 8.557], [7.016, 2.098, 5.707], [4.957, 0.007, 5.808], [5.346, 5.989, 5.258], [6.513, 0.741, 8.177], [1.21, 9.049, 7.84], [5.143, 7.518, 5.868], [9.977, 2.309, 6.176], [6.61, 7.685, 9.87], [8.678, 0.226, 14.258], [1.122, 4.656, 13.126], [9.336, 6.486, 5.891], [7.905, 10.429, 8.195], [4.395, 9.197, 9.472], [2.366, 6.455, 7.085], [0.948, 1.643, 5.841], [3.559, 1.033, 10.395], [5.943, 1.344, 9.563], [7.331, 5.355, 6.956], [9.455, 6.262, 12.648], [8.602, 1.874, 5.367], [4.294, 3.597, 9.791], [1.222, 7.476, 7.63], [6.362, 3.542, 5.307], [3.753, 7.246, 6.731], [2.174, 0.802, 6.521], [8.427, 9.181, 14.484], [5.979, 4.816, 6.237], [10.334, 9.829, 8.116], [5.356, 10.391, 7.406], [4.13, 4.898, 8.833], [1.809, 9.721, 6.493], [2.775, 8.798, 13.238], [3.945, 7.726, 13.087], [3.577, 0.885, 5.7], [9.334, 1.02, 10.129], [4.952, 8.013, 14.302], [9.338, 7.864, 12.221], [8.545, 7.534, 8.086], [7.817, 5.795, 21.056], [8.17, 6.804, 16.917], [2.565, 6.914, 21.352], [1.175, 7.406, 16.953], [9.27, 4.79, 15.253], [9.567, 1.663, 21.354], [6.894, 3.145, 14.311], [7.815, 8.321, 20.864], [9.544, 1.924, 19.227], [4.315, 4.331, 22.452], [4.307, 3.074, 20.869], [6.065, 8.287, 22.815], [2.565, 1.666, 21.354], [2.644, 4.917, 15.391], [6.067, 6.913, 21.347], [4.314, 9.58, 22.45], [2.568, 5.48, 22.882], [2.842, 4.123, 18.39], [7.958, 2.361, 16.823], [0.812, 8.321, 20.866], [1.111, 8.85, 14.302], [4.364, 8.098, 18.676], [2.501, 5.727, 17.277], [6.068, 5.479, 22.876], [0.813, 3.072, 20.871], [9.693, 8.376, 15.21], [4.093, 2.548, 18.616], [6.066, 1.663, 21.352], [9.566, 3.036, 22.824], [2.563, 8.288, 22.822], [6.065, 0.227, 22.879], [2.566, 0.229, 22.88], [4.315, 0.548, 21.06], [7.815, 3.071, 20.868], [6.798, 4.528, 17.886], [7.468, 4.157, 15.816], [7.794, 2.911, 18.703], [0.536, 3.375, 18.663], [7.905, 6.08, 18.751], [0.548, 5.038, 17.357], [0.285, 9.973, 18.044], [0.815, 9.576, 22.451], [7.816, 9.576, 22.449], [9.566, 0.226, 22.88], [9.173, 4.449, 18.926], [2.454, 1.655, 19.25], [5.654, 8.931, 17.509], [1.962, 0.532, 17.328], [2.802, 9.39, 18.379], [7.816, 0.546, 21.062], [10.021, 6.414, 16.104], [5.91, 7.478, 15.934], [9.565, 8.284, 22.818], [0.96, 8.308, 18.751], [4.226, 6.832, 17.034], [7.817, 4.329, 22.449], [3.805, 1.513, 17.009], [9.564, 5.478, 22.878], [6.349, 5.712, 15.166], [0.816, 4.328, 22.455], [2.571, 6.904, 19.175], [6.064, 3.039, 22.82], [6.114, 6.922, 19.267], [0.816, 0.545, 21.061], [0.818, 5.793, 21.062], [2.564, 3.038, 22.826], [9.567, 6.912, 21.349], [4.307, 8.323, 20.866], [9.627, 7.228, 19.174], [4.314, 5.797, 21.061], [1.565, 10.417, 15.438], [1.1, 6.791, 14.511], [0.837, 2.203, 17.148], [6.374, 4.818, 12.429], [9.385, 3.643, 12.022], [8.092, 10.002, 18.0], [5.789, 0.868, 14.18], [8.054, 8.356, 13.095], [6.034, 1.907, 19.177], [10.42, 2.191, 14.476]]}, "run_times": ["melt and quench of 2 cells with the learned potential PET-MAD, 64 runs (152 atoms): 1,861 to 4,522 s each on 4 vCPUs (AMD EPYC, Intel Xeon).", "r²SCAN relaxation, 128 runs (152 atoms): 225 to 1,373 s each on 16 vCPUs (AMD EPYC, Intel Xeon).", "HSE06 single point, 4 runs (152 atoms): 377 to 443 s each on 16 vCPUs (AMD EPYC)."]}